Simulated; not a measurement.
{"series": "Defects on a site of Ni in fluorite-type NiSi2", "what_changes": "the guest", "about": "These values are gathered from the members' own records, and the series may have further members that aren't given here. A pair of members is compared in the methods that have both. The methods disagree on it if two put it in opposite orders, each by more than any stated margin, and it's otherwise too close to tell if one is within that margin. Signs are counted likewise. A percentage is null where the mean size is within the margin. Agreement between methods doesn't show that they're right.", "quantities": [{"quantity": "the relaxation volume, in Å³", "methods_and_checks": ["Plane-wave PAW DFT, from supercells' stresses, with each method on its own lattice. On about 4×4×4 k-points the main method (PBEsol, or RPBE in Fe, Co and Ni) missed 63 measured volumes of solutes and vacancies in elemental metals by just over 25% of their mean size on average, with every clear sign right, which narrowly fails a mark that was set beforehand. It was worst in iron and for both vacancies that were checked, whose contractions came out about twice the measured ones. No compound was checked. The series' departures from straight lines depend on the k-mesh, and are unsure."], "members": [{"member": "Ag on a site of Ni", "PBEsol": 14.3, "r²SCAN": 15.5, "RPBE": 15.8}, {"member": "Al on a site of Ni", "PBEsol": 12.6, "r²SCAN": 13.2, "RPBE": 13.2}, {"member": "Au on a site of Ni", "PBEsol": 14.5, "r²SCAN": 15.5, "RPBE": 15.5}, {"member": "Be on a site of Ni", "PBEsol": 1.2, "r²SCAN": 1.5, "RPBE": 1.0}, {"member": "Cd on a site of Ni", "PBEsol": 21.0, "r²SCAN": 22.8, "RPBE": 23.4}, {"member": "Co on a site of Ni", "PBEsol": -3.1, "r²SCAN": -3.5, "RPBE": -3.5}, {"member": "Cr on a site of Ni", "PBEsol": -2.7, "r²SCAN": -2.5, "RPBE": -2.7}, {"member": "Cu on a site of Ni", "PBEsol": 4.9, "r²SCAN": 5.2, "RPBE": 5.5}, {"member": "Fe on a site of Ni", "PBEsol": -4.7, "r²SCAN": -5.2, "RPBE": -5.2}, {"member": "Ga on a site of Ni", "PBEsol": 13.9, "r²SCAN": 14.7, "RPBE": 15.2}, {"member": "Ge on a site of Ni", "PBEsol": 14.8, "r²SCAN": 15.8, "RPBE": 15.9}, {"member": "Hf on a site of Ni", "PBEsol": 20.2, "r²SCAN": 23.3, "RPBE": 22.8}, {"member": "In on a site of Ni", "PBEsol": 25.1, "r²SCAN": 27.0, "RPBE": 27.4}, {"member": "Ir on a site of Ni", "PBEsol": 5.7, "r²SCAN": 6.0, "RPBE": 5.4}, {"member": "Li on a site of Ni", "PBEsol": 4.1, "r²SCAN": 4.6, "RPBE": 4.8}, {"member": "Mg on a site of Ni", "PBEsol": 17.0, "r²SCAN": 18.0, "RPBE": 18.5}, {"member": "Mn on a site of Ni", "PBEsol": -4.8, "r²SCAN": -5.1, "RPBE": -5.2}, {"member": "Mo on a site of Ni", "PBEsol": 6.8, "r²SCAN": 7.9, "RPBE": 6.8}, {"member": "Nb on a site of Ni", "PBEsol": 13.2, "r²SCAN": 16.0, "RPBE": 14.2}, {"member": "P on a site of Ni", "PBEsol": 8.5, "r²SCAN": 9.5, "RPBE": 9.2}, {"member": "Pd on a site of Ni", "PBEsol": 8.5, "r²SCAN": 9.1, "RPBE": 9.0}, {"member": "Pt on a site of Ni", "PBEsol": 9.0, "r²SCAN": 9.6, "RPBE": 9.3}, {"member": "Re on a site of Ni", "PBEsol": 4.8, "r²SCAN": 5.4, "RPBE": 4.4}, {"member": "Rh on a site of Ni", "PBEsol": 4.7, "r²SCAN": 5.1, "RPBE": 4.7}, {"member": "Ru on a site of Ni", "PBEsol": 3.1, "r²SCAN": 3.4, "RPBE": 2.8}, {"member": "S on a site of Ni", "PBEsol": 11.2, "r²SCAN": 12.7, "RPBE": 12.9}, {"member": "Sb on a site of Ni", "PBEsol": 26.6, "r²SCAN": 28.6, "RPBE": 28.5}, {"member": "Sc on a site of Ni", "PBEsol": 19.8, "r²SCAN": 22.3, "RPBE": 21.9}, {"member": "Si on a site of Ni", "PBEsol": 9.0, "r²SCAN": 9.7, "RPBE": 9.3}, {"member": "Sn on a site of Ni", "PBEsol": 26.2, "r²SCAN": 28.0, "RPBE": 28.1}, {"member": "Ta on a site of Ni", "PBEsol": 13.6, "r²SCAN": 15.7, "RPBE": 14.8}, {"member": "Ti on a site of Ni", "PBEsol": 10.7, "r²SCAN": 13.1, "RPBE": 11.8}, {"member": "W on a site of Ni", "PBEsol": 7.9, "r²SCAN": 8.9, "RPBE": 8.0}, {"member": "Y on a site of Ni", "PBEsol": 20.6, "r²SCAN": 23.4, "RPBE": 23.4}, {"member": "Zn on a site of Ni", "PBEsol": 10.7, "r²SCAN": 11.4, "RPBE": 12.1}, {"member": "Zr on a site of Ni", "PBEsol": 19.2, "r²SCAN": 22.9, "RPBE": 22.2}, {"member": "a vacancy of Ni", "PBEsol": -5.9, "r²SCAN": -5.6, "RPBE": -6.5}, {"member": "vanadium on a site of Ni", "PBEsol": 2.4, "r²SCAN": 5.1, "RPBE": 3.7}], "agreement": {"margin": 0.7, "all methods": {"on_each_member's_sign": {"agree": 38, "disagree": 0}, "on_each_pair's_order": {"agree": 643, "disagree": 1, "too_close_to_tell": 59}}, "r²SCAN against PBEsol": {"on_each_member's_sign": {"agree": 38, "disagree": 0}, "on_each_pair's_order": {"agree": 648, "disagree": 0, "too_close_to_tell": 55}, "mean_difference": 1.17, "mean_absolute_difference_as_percent_of_the_mean_size": 11.0, "mean_absolute_difference_in_changes_between_members_as_percent_of_their_mean_size": 11.5}, "RPBE against PBEsol": {"on_each_member's_sign": {"agree": 38, "disagree": 0}, "on_each_pair's_order": {"agree": 658, "disagree": 0, "too_close_to_tell": 45}, "mean_difference": 0.889, "mean_absolute_difference_as_percent_of_the_mean_size": 9.4, "mean_absolute_difference_in_changes_between_members_as_percent_of_their_mean_size": 11.7}}}]}